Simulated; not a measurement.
{"formula": "Bi2TiO5", "space_group": "C2/c", "property": "dielectric response", "method": {"name": "r²SCAN perturbation theory, at 0 K", "program": "dft", "known_error": "In our tests of r²SCAN on salts of Pb or Bi, without spin–orbit coupling, the static permittivity was typically 17% from the measured one and up to 68% (12 crystals), and no electronic permittivity under 10 was compared with a measurement."}, "notes": ["The indices and the reflectance, at normal incidence, hold well below the gap and above the vibrations, and the polarisability is by Clausius and Mossotti's relation. A single permittivity is a mean over directions, and the single index and the reflectance follow from the mean electronic permittivity. The principal indices are listed lowest first, and the birefringence is their spread.", "Tensors have x along a and y in the plane of a and b, and a Born tensor is that of the atom at its site's listed position, with a row for each direction of the field. An element's sites are numbered in the structure's order.", "The listed frequencies are harmonic, at Γ and transverse, with each degenerate set given once. Stability away from Γ wasn't calculated.", "The remaining notes are on the crystal's structure and ground state.", "With spin–orbit coupling a gap in r²SCAN is usually too narrow, so it needn't be nearer the real one than the gap without."], "caution": "The crystal's structure or ground state is in some doubt; see the notes after the results.", "structure": {"cell": {"a": 15.496, "b": 7.075, "c": 11.211, "beta": 122.57}, "sites": [["Bi", "8f", 0.0436, 0.2432, 0.4905], ["Bi", "8f", 0.1399, 0.1186, 0.845], ["Ti", "8f", 0.1855, 0.4034, 0.3132], ["O", "8f", 0.0255, 0.0943, 0.9123], ["O", "8f", 0.0891, 0.5156, 0.1498], ["O", "8f", 0.1258, 0.188, 0.3228], ["O", "8f", 0.1924, 0.1357, 0.6713], ["O", "8f", 0.2101, 0.4428, 0.9583]], "relaxed_in": "r²SCAN", "starting_structure": "a calculated one from the Alexandria database"}, "values": {"static_permittivity": 35.0, "electronic_permittivity": 5.01, "ionic_permittivity": 30.0, "refractive_index": 2.24, "principal_refractive_indices": [2.229, 2.236, 2.254], "birefringence": 0.025, "reflectance_below_the_gap": 0.146, "electronic_polarisability_Å3_per_formula_unit": 17.7, "static_permittivity_tensor": [[24.9, 0, -5.6], [0, 46.2, 0], [-5.6, 0, 33.9]], "electronic_permittivity_tensor": [[4.99, 0, 0.05], [0, 5.0, 0], [0.05, 0, 5.05]], "born_charges_e": [{"site": "Bi1", "mean": 4.53, "tensor": [[3.86, -0.09, 0.17], [-0.14, 4.9, 0.01], [-0.01, 0.36, 4.82]]}, {"site": "Bi2", "mean": 4.66, "tensor": [[4.55, 0.37, -0.26], [0.48, 4.69, 0.33], [0.23, 0.1, 4.74]]}, {"site": "Ti", "mean": 4.24, "tensor": [[4.58, 0.29, 0.69], [0.09, 4.12, 0.1], [0.12, -0.05, 4.01]]}, {"site": "O1", "mean": -2.78, "tensor": [[-3.82, 0.59, 0.92], [0.65, -2.21, -0.12], [0.66, 0.46, -2.29]]}, {"site": "O2", "mean": -2.72, "tensor": [[-1.2, -0.01, -1.08], [-0.13, -3.1, 1.4], [-0.8, 1.08, -3.84]]}, {"site": "O3", "mean": -2.72, "tensor": [[-2.14, -1.22, 0.38], [-1.11, -4.42, 0.34], [0.35, 0.37, -1.58]]}, {"site": "O4", "mean": -2.68, "tensor": [[-4.66, 0.65, -0.25], [0.66, -1.12, 0.5], [-0.1, 0.36, -2.26]]}, {"site": "O5", "mean": -2.54, "tensor": [[-1.16, -0.22, -0.57], [-0.43, -2.85, 0.74], [-0.45, 1.08, -3.59]]}], "infrared_active_frequencies_cm-1": [32, 47, 48, 58, 65, 72, 92, 103, 108, 116, 123, 133, 140, 150, 154, 159, 178, 187, 196, 196, 222, 227, 239, 250, 251, 275, 284, 298, 310, 326, 346, 374, 389, 397, 425, 456, 493, 638, 650, 662, 674, 700, 703, 777, 787], "permittivity_that_each_adds": [3.19, 6.59, 1.67, 0.45, 0.02, 0.29, 0.74, 0.24, 1.88, 2.28, 0.06, 0.65, 1.17, 2.24, 0.0, 0.57, 1.9, 0.19, 0.62, 0.16, 0.64, 0.53, 0.03, 0.01, 0.55, 0.0, 0.28, 0.03, 0.19, 0.01, 0.05, 0.0, 0.04, 0.01, 0.0, 1.03, 0.31, 0.43, 0.03, 0.15, 0.02, 0.41, 0.32, 0.0, 0.0], "other_optical_frequencies_cm-1": [54, 55, 65, 65, 74, 81, 88, 90, 94, 100, 105, 110, 124, 127, 129, 134, 153, 160, 174, 177, 199, 207, 221, 223, 243, 266, 272, 290, 311, 312, 320, 329, 339, 359, 362, 365, 371, 382, 483, 508, 646, 653, 657, 701, 719, 744, 783, 791], "highest_polar_longitudinal_frequency_cm-1": 818}, "ground_state": {"method": "r²SCAN", "program": "dft", "energy_above_hull_meV_per_atom": 62, "magnetic_order": "none"}, "notes_on_the_results": {"notes": ["Of the 30.0 that the ions add to the mean permittivity, 6.59 comes from the vibration at 47 cm⁻¹ (kinetic energy 81% Bi and 15% O) and 3.19 from that at 32 cm⁻¹ (76% Bi and 22% O). The polar vibrations' mean frequency, weighted by what each adds and taken over inverse squares, is 62 cm⁻¹.", "The lowest optical vibration's kinetic energy is 76% Bi and 22% O, and the highest one's 99% O.", "The structure's symmetry forbids piezoelectricity.", "The remaining notes are on the crystal's structure and ground state.", "Another structure of this formula, one from the Materials Project in space group Cmc2_1, lies 49 meV per atom below the crystal.", "The ground state's band edges weren't searched for again with spin–orbit coupling, so its gap with that may be too wide.", "Without spin–orbit coupling, a wide gap in r²SCAN of an oxide of Bi is typically within about 10% of the measured edge of absorption."]}, "run_times": {"this_property": ["r²SCAN DFPT Γ-point phonons, permittivity and Born charges with their ground state (32 atoms, 24 k-points, further k-points of its own for the field's response): 62 s on 16 vCPUs (AMD EPYC).", "r²SCAN DFPT Γ-point phonons with their ground state (32 atoms, 72 k-points): 1.9 min on 16 vCPUs (AMD EPYC).", "Together these used 48 vCPU-minutes."]}}